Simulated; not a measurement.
{"formula": "CePO4", "space_group": "P2_1/c", "property": "magnetic order and moments", "units": {"net spin moment": "μB per formula unit", "spin moment of Ce": "μB"}, "notes": ["An atom's calculated moment is the spin within a sphere whose radius is about 0.4 of its shortest bond. That isn't what is measured: in an ionic crystal it leaves out part of the ion's spin, a tenth in one test. So no difference from a measured moment is worked out.", "The measured volume is a single paper's, mostly at room temperature, and other papers' can differ from it by 1 or 2%.", "A ground state's magnetic order is among collinear orders.", "A ground state's net spin moment is of the spins alone.", "A ground state's spin moment of Ce is of the spin within an atomic sphere.", "A hybrid's magnetic order is among a few collinear orders from r²SCAN's search.", "The starting structure is a measured one from the Crystallography Open Database, with 24 atoms in the primitive cell.", "The ground states with a U are in r²SCAN+U (U = 1 eV on Ce).", "Each ground state has the lowest of a few collinear magnetic orders, which needn't be the real crystal's.", "A method without structure_from relaxed the crystal itself. Its time sums all of its runs on this crystal, with any search of magnetic orders. A method with structure_from starts from that ground state, whose runs its time leaves out, and so does one with relaxed_again_from, which then relaxes the crystal by its own method. Runs on elements and free atoms, which many crystals share, are mostly left out too. Machines differ, so like runs' times can differ severalfold. K-points are counted before symmetry."], "notes_on_several_methods": [{"methods": ["LDA", "AM05", "PBEsol", "vdW-DF-cx"], "note": "The ground state's runs didn't search the filling of the open d or f shell, so a state of lower energy, perhaps with a gap, may have been missed."}], "calculated": {"the local density approximation": [{"method": "LDA", "program": "our DFT code", "values": {"magnetic order": "ferromagnetic", "net spin moment": 1.0, "spin moment of Ce": 0.92}, "volume_above_measured_percent": -4.4, "vCPU_hours": 7.0, "longest_run": "Our DFT code, LDA single point (48 atoms, 168 k-points, spin-polarised): 4.7 min on 16 vCPUs (AMD EPYC)"}], "GGAs": [{"method": "AM05", "program": "VASP 6.6.1", "qualified_as": {"magnetic order": "undecided"}, "values": {"magnetic order": "ferromagnetic", "net spin moment": 1.0, "spin moment of Ce": 0.94}, "volume_above_measured_percent": -0.1}, {"method": "BLYP", "program": "our DFT code", "qualified_as": {"magnetic order": "undecided"}, "values": {"magnetic order": "ferromagnetic", "net spin moment": 1.0, "spin moment of Ce": 0.95}, "volume_above_measured_percent": 7.1, "vCPU_hours": 6.3, "longest_run": "Our DFT code, BLYP relaxation (24 atoms, 60 k-points, spin-polarised, 12 steps): 3.6 min on 16 vCPUs (AMD EPYC)"}, {"method": "PBE", "program": "our DFT code", "qualified_as": {"magnetic order": "undecided"}, "values": {"magnetic order": "ferromagnetic", "net spin moment": 1.0, "spin moment of Ce": 0.94}, "volume_above_measured_percent": 3.6, "vCPU_hours": 5.3, "longest_run": "Our DFT code, PBE single point (24 atoms, 36 k-points, spin-polarised, light settings): 2.0 min on 4 vCPUs (AMD EPYC)"}, {"method": "PBEsol", "program": "our DFT code", "qualified_as": {"magnetic order": "undecided"}, "values": {"magnetic order": "ferromagnetic", "net spin moment": 1.0, "spin moment of Ce": 0.93}, "volume_above_measured_percent": -0.8, "vCPU_hours": 7.0, "longest_run": "Our DFT code, PBEsol single point with band energies (24 atoms, 300 k-points, bands at 5 k-points, spin-polarised): 3.1 min on 16 vCPUs (Intel Xeon)"}, {"method": "revPBE", "program": "our DFT code", "qualified_as": {"magnetic order": "undecided"}, "values": {"magnetic order": "ferromagnetic", "net spin moment": 1.0, "spin moment of Ce": 0.95}, "volume_above_measured_percent": 6.5, "vCPU_hours": 7.4, "longest_run": "Our DFT code, revPBE single point (48 atoms, 63 k-points, spin-polarised): 4.4 min on 16 vCPUs (Intel Xeon)"}, {"method": "RPBE", "program": "our DFT code", "qualified_as": {"magnetic order": "undecided"}, "values": {"magnetic order": "ferromagnetic", "net spin moment": 1.0, "spin moment of Ce": 0.95}, "volume_above_measured_percent": 7.5, "vCPU_hours": 7.0, "longest_run": "Our DFT code, RPBE single point (24 atoms, 126 k-points, spin-polarised): 3.4 min on 16 vCPUs (Intel Xeon)"}], "GGAs with dispersion forces": [{"method": "optB86b-vdW", "program": "VASP 6.6.1", "qualified_as": {"magnetic order": "undecided"}, "values": {"magnetic order": "ferromagnetic", "net spin moment": 1.0, "spin moment of Ce": 0.94}, "volume_above_measured_percent": 0.6}, {"method": "optB88-vdW", "program": "VASP 6.6.1", "qualified_as": {"magnetic order": "undecided"}, "values": {"magnetic order": "ferromagnetic", "net spin moment": 1.0, "spin moment of Ce": 0.95}, "volume_above_measured_percent": 1.6}, {"method": "PBE+D3", "program": "our DFT code", "qualified_as": {"magnetic order": "undecided"}, "values": {"magnetic order": "ferromagnetic", "net spin moment": 1.0, "spin moment of Ce": 0.94}, "volume_above_measured_percent": 1.0, "vCPU_hours": 6.0, "longest_run": "Our DFT code, PBE+D3 relaxation (24 atoms, 60 k-points, spin-polarised, 8 steps): 2.6 min on 16 vCPUs (Intel Xeon)"}, {"method": "rev-vdW-DF2", "program": "VASP 6.6.1", "qualified_as": {"magnetic order": "undecided"}, "values": {"magnetic order": "ferromagnetic", "net spin moment": 1.0, "spin moment of Ce": 0.94}, "volume_above_measured_percent": 0.8}, {"method": "revPBE+D3", "program": "our DFT code", "qualified_as": {"magnetic order": "undecided"}, "values": {"magnetic order": "ferromagnetic", "net spin moment": 1.0, "spin moment of Ce": 0.94}, "volume_above_measured_percent": 1.1, "vCPU_hours": 7.8, "longest_run": "Our DFT code, revPBE+D3 single point (48 atoms, 72 k-points, spin-polarised): 6.0 min on 16 vCPUs (AMD EPYC)"}, {"method": "rVV10", "program": "VASP 6.6.1", "qualified_as": {"magnetic order": "undecided"}, "values": {"magnetic order": "ferromagnetic", "net spin moment": 1.0, "spin moment of Ce": 0.94}, "volume_above_measured_percent": 3.3}, {"method": "vdW-DF-cx", "program": "VASP 6.6.1", "qualified_as": {"magnetic order": "undecided"}, "values": {"magnetic order": "ferromagnetic", "net spin moment": 1.0, "spin moment of Ce": 0.94}, "volume_above_measured_percent": -0.4}, {"method": "vdW-DF3-opt2", "program": "VASP 6.6.1", "qualified_as": {"magnetic order": "undecided"}, "values": {"magnetic order": "ferromagnetic", "net spin moment": 1.0, "spin moment of Ce": 0.94}, "volume_above_measured_percent": 0.3}], "meta-GGAs": [{"method": "LAK", "program": "VASP 6.6.1", "qualified_as": {"magnetic order": "undecided"}, "caution": "Some of these results are doubtful; see the notes after them.", "values": {"magnetic order": "ferromagnetic", "net spin moment": 1.0, "spin moment of Ce": 0.96}, "volume_above_measured_percent": 2.9, "notes_on_the_results": {"notes": ["The rougher runs and the final ones disagree by far more than their k-points explain, so they probably reached different fillings of the orbitals. So the differences from parallel spins in the list aren't couplings of the spins and aren't counted as such, and the order is in doubt."]}}, {"method": "MS2", "program": "VASP 6.6.1", "qualified_as": {"magnetic order": "undecided"}, "values": {"magnetic order": "ferromagnetic", "net spin moment": 1.0, "spin moment of Ce": 0.95}, "volume_above_measured_percent": 0.0}, {"method": "revTPSS", "program": "VASP 6.6.1", "qualified_as": {"magnetic order": "undecided"}, "values": {"magnetic order": "ferromagnetic", "net spin moment": 1.0, "spin moment of Ce": 0.94}, "volume_above_measured_percent": 0.9}, {"method": "r²SCAN", "program": "our DFT code", "qualified_as": {"magnetic order": "undecided"}, "values": {"magnetic order": "ferromagnetic", "net spin moment": 1.0, "spin moment of Ce": 0.95}, "volume_above_measured_percent": 0.9, "vCPU_hours": 21, "longest_run": "Our DFT code, r²SCAN single point (24 atoms, 126 k-points, spin-polarised): 17 min on 16 vCPUs (Intel Xeon)"}, {"method": "r²SCAN+D3", "program": "our DFT code", "qualified_as": {"magnetic order": "undecided"}, "values": {"magnetic order": "ferromagnetic", "net spin moment": 1.0, "spin moment of Ce": 0.95}, "volume_above_measured_percent": -0.2, "vCPU_hours": 89, "longest_run": "Our DFT code, r²SCAN+D3 relaxation (48 atoms, 72 k-points, spin-polarised, 6 steps): 57 min on 32 vCPUs (Intel Xeon)"}, {"method": "r²SCAN+D4", "program": "our DFT code", "qualified_as": {"magnetic order": "undecided"}, "values": {"magnetic order": "ferromagnetic", "net spin moment": 1.0, "spin moment of Ce": 0.95}, "volume_above_measured_percent": 0.0, "vCPU_hours": 15, "longest_run": "Our DFT code, r²SCAN+D4 relaxation (24 atoms, 60 k-points, spin-polarised, 7 steps): 9.1 min on 16 vCPUs (Intel Xeon)"}, {"method": "r²SCAN+rVV10", "program": "our DFT code", "qualified_as": {"magnetic order": "undecided"}, "values": {"magnetic order": "ferromagnetic", "net spin moment": 1.0, "spin moment of Ce": 0.95}, "volume_above_measured_percent": -0.3, "vCPU_hours": 42, "longest_run": "Our DFT code, r²SCAN+rVV10 single point (48 atoms, 72 k-points, spin-polarised): 26 min on 32 vCPUs (Intel Xeon)"}, {"method": "SCAN", "program": "VASP 6.6.1", "qualified_as": {"magnetic order": "undecided", "net spin moment": "in its own antiferromagnetic order"}, "values": {"magnetic order": "antiferromagnetic", "net spin moment": 0.0, "spin moment of Ce": 0.95}, "volume_above_measured_percent": 0.2, "notes_on_the_results": {"notes": ["Another run of the search reached a state with parallel spins that lies 5.9 meV per Ce below the relaxed one with parallel spins, probably from another filling of the f orbitals. That lower state with parallel spins wasn't relaxed, and might then lie below the state given here, so no energy between orders is given."]}}], "functionals with a Hubbard U": [{"method": "r²SCAN+U", "program": "our DFT code", "qualified_as": {"magnetic order": "undecided"}, "values": {"magnetic order": "ferromagnetic", "net spin moment": 1.0, "spin moment of Ce": 0.95}, "volume_above_measured_percent": 1.1, "vCPU_hours": 6.4, "longest_run": "Our DFT code, r²SCAN+U search for the lowest filling of the orbitals (24 atoms, 8 k-points, spin-polarised, light settings): 4.6 min on 4 vCPUs (AMD EPYC)"}], "hybrid functionals": [{"method": "B3LYP", "program": "our DFT code", "qualified_as": {"magnetic order": "undecided"}, "values": {"magnetic order": "ferromagnetic", "net spin moment": 1.0, "spin moment of Ce": 0.95}, "volume_above_measured_percent": 4.1, "vCPU_hours": 155, "longest_run": "Our DFT code, B3LYP relaxation (48 atoms, 12 k-points, spin-polarised, 8 steps): 2.5 h on 32 vCPUs (Intel Xeon)"}, {"method": "HSE06", "program": "our DFT code", "qualified_as": {"magnetic order": "undecided"}, "values": {"magnetic order": "ferromagnetic", "net spin moment": 1.0, "spin moment of Ce": 0.95}, "volume_above_measured_percent": 1.1, "vCPU_hours": 127, "longest_run": "Our DFT code, HSE06 relaxation (48 atoms, 12 k-points, spin-polarised, 6 steps): 83 min on 32 vCPUs (Intel Xeon)"}, {"method": "HSE06+D3", "program": "our DFT code", "qualified_as": {"magnetic order": "its energy against the other sort of order wasn't established"}, "values": {"magnetic order": "ferromagnetic", "net spin moment": 1.0, "spin moment of Ce": 0.95}, "volume_above_measured_percent": -1.7, "vCPU_hours": 385, "longest_run": "Our DFT code, HSE06+D3 relaxation (48 atoms, 12 k-points, spin-polarised, 7 steps): 7.9 h on 32 vCPUs (Intel Xeon)"}, {"method": "HSEsol", "program": "our DFT code", "qualified_as": {"magnetic order": "undecided"}, "values": {"magnetic order": "ferromagnetic", "net spin moment": 1.0, "spin moment of Ce": 0.95}, "volume_above_measured_percent": -1.8, "vCPU_hours": 144, "longest_run": "Our DFT code, HSEsol relaxation (48 atoms, 12 k-points, spin-polarised, 7 steps): 1.9 h on 32 vCPUs (Intel Xeon)"}, {"method": "PBE0", "program": "our DFT code", "qualified_as": {"magnetic order": "undecided"}, "values": {"magnetic order": "ferromagnetic", "net spin moment": 1.0, "spin moment of Ce": 0.95}, "volume_above_measured_percent": 1.0, "vCPU_hours": 146, "longest_run": "Our DFT code, PBE0 relaxation (48 atoms, 12 k-points, spin-polarised, 6 steps): 2.1 h on 32 vCPUs (Intel Xeon)"}, {"method": "r²SCAN0", "program": "our DFT code", "qualified_as": {"magnetic order": "undecided"}, "values": {"magnetic order": "ferromagnetic", "net spin moment": 1.0, "spin moment of Ce": 0.96}, "volume_above_measured_percent": -0.3, "vCPU_hours": 131, "longest_run": "Our DFT code, r²SCAN0 relaxation (48 atoms, 12 k-points, spin-polarised, 6 steps): 1.8 h on 32 vCPUs (Intel Xeon)"}, {"method": "r²SCANh", "program": "our DFT code", "qualified_as": {"magnetic order": "undecided"}, "values": {"magnetic order": "ferromagnetic", "net spin moment": 1.0, "spin moment of Ce": 0.95}, "volume_above_measured_percent": 0.4, "vCPU_hours": 93, "longest_run": "Our DFT code, r²SCANh relaxation (48 atoms, 12 k-points, spin-polarised, 5 steps): 56 min on 32 vCPUs (Intel Xeon)"}]}, "without_a_value": [{"methods": ["vdW-DF2 in VASP", "r²SCAN in VASP"], "why": "It gave no result. The electrons settled in another state when the bands were calculated."}, {"methods": ["OFR2 in VASP"], "why": "Our set-up doesn't run it."}]}